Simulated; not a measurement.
{"formula": "BeSe", "space_group": "P6_3mc", "property": "point defect", "of": {"defect": "Br on Se's site"}, "method": {"name": "HSE06 supercell at one k-point, with the atoms held where r²SCAN left them after a search in PBEsol, and corrected for its size", "program": "VASP 6.6.1, with our DFT code for the band gap and the permittivities, and pydefect 0.10.1 for the correction"}, "notes": ["Charges from +1 to −1 were calculated, in a supercell of 56 atoms whose images lie 9.6 Å apart. There, at one mean-value k-point, away from Γ, VASP relaxed twelve defect structures with PBEsol, and then, with r²SCAN, the best at each charge that the defect held. A relaxation stops, often at its first step in the second functional, once it is predicted to gain under 4 meV more in the first or 8 meV in the second, and that gain is counted. One that runs out of steps may have up to 50 meV left. The size correction (after Kumagai and Oba) uses a static permittivity of 7.3 to 7.7 by axis.", "Only the nearest neighbours are listed, so longer bonds may be left out.", "The remaining notes are on the crystal's structure and ground state.", "The gap in r²SCAN is typically 20 to 30% too narrow, by our tests."], "caution": "Some of these results are doubtful; see the notes after them.", "structure": {"cell": {"a": 3.64, "c": 6.004}, "sites": [["Be", "2b", "1/3", "2/3", 0], ["Se", "2b", "1/3", "2/3", 0.3738]], "relaxed_in": "r²SCAN", "starting_structure": "a calculated one from the Alexandria database"}, "values": {"host_band_gap_eV": 4.12, "stable_charges": [1, -1], "transition_levels": [{"charges": "+1/-1", "above_valence_band_eV": 3.03, "below_conduction_band_eV": 1.09}]}, "ground_state": {"method": "r²SCAN", "program": "our DFT code", "energy_above_hull_meV_per_atom": 7, "magnetic_order": "none"}, "notes_on_the_results": {"notes": ["VASP then ran HSE06 on three of the defect's structures and on the perfect cell, with the atoms held. Those are the states that were stable in r²SCAN or might become so, and the hybrid hasn't tested any other charge. The valence-band top is the perfect cell's highest level, moved by r²SCAN's step from its k-point to the true top, and the gap of 4.1 eV is HSE06's by our DFT code.", "As the Fermi level rises through the gap, the defect's charge goes from +1 to −1. (+1/−1) lies 3.03 eV above the valence-band top and 1.09 eV below the conduction-band bottom. It takes more than one electron at once (negative U), and there the charge 0 lies 0.43 eV higher.", "Counting from the valence-band top, the study from r²SCAN's energies, in the same gap, has (+1/−1) at 3.06 eV.", "At a charge of +1, it has 4 Be at 2.40 to 2.43 Å, where Se had 4 Be at 2.24 Å. At a charge of −1, it has 3 Be at 2.28 to 2.35 Å, where Se had 4 Be at 2.24 Å (of which 1 Be is now 3.34 Å away), and 3 Be atoms have moved 0.9 to 1.0 Å off their sites.", "HSE06 often makes so wide a gap too narrow, by a few tenths of an eV or, in the widest, by over 2 eV, so levels may lie further from one edge or both than is given, and one just inside the true gap may be missed.", "The remaining notes are on the crystal's structure and ground state.", "The crystal lies 7 meV per atom above another structure of this formula, one from the Materials Project in space group F-43m."], "on_the_method": {"known_error": "Twenty donors' levels were 0.13 eV from measured ones on average, but the eight deeper than 0.1 eV were 0.3 off and the worst 1.2."}}, "run_times": {"this_property": ["Our DFT code, r²SCAN single point (4 atoms, 196 k-points): 4 s on 4 vCPUs (Intel Xeon).", "Our DFT code, HSE06 single point with band energies (4 atoms, 75 k-points, bands at 4 k-points): 7 s on 16 vCPUs (AMD EPYC).", "Our DFT code, r²SCAN single point with band energies (4 atoms, 320 k-points, bands at 4 k-points): 4 s on 4 vCPUs (Intel Xeon).", "Our DFT code, r²SCAN DFPT Γ-point phonons, permittivity and Born charges with their ground state (4 atoms, 196 k-points, further k-points of its own for the field's response): 19 s on 4 vCPUs (AMD EPYC).", "pydefect, finite-size charge corrections, 13 runs: 1 to 2 s each on 4 vCPUs, summing to 24 s.", "Its runs, timed or not, include those on the perfect crystal, and the semilocal search for the defect's structures."]}}